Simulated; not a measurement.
{"formula": "Bi2CuVO7", "space_group": "P-1", "property": "magnetic ground state among collinear orders", "method": {"name": "r²SCAN+U (U = 3 eV on Cu and 1 eV on V)", "program": "dft", "known_error": "On oxides and halides with a U in our tests, it told rightly whether a magnet has a net moment or is an antiferromagnet in 158 of 184, missed measured ordered moments by 0.3 μB on average, and gave an order to 10 of 11 that really have none. Its competing phases and elements may have used any of our builds. Put on one zero, their energies agreed within 0.13 meV per atom in nine of ten, but about one magnetic run in fifty ended in another state."}, "notes": ["The values leave out spin–orbit coupling.", "r²SCAN+U puts Cu's and Ag's filled d levels too high, so such a compound's gap is typically 0.8 to 1.5 eV too narrow, and can close."], "values": {"magnetic_order": "none", "kind_of_order_is_decided_in_this_method": true, "net_moment_μB_per_formula_unit": 0.0}, "structure": {"cell": {"a": 5.993, "b": 7.182, "c": 7.705, "alpha": 90.26, "beta": 107.3, "gamma": 107.55}, "sites": [["Bi", "2i", 0.4618, 0.1154, 0.773], ["Bi", "2i", 0.474, 0.3715, 0.2067], ["Cu", "1a", 0, 0, 0], ["Cu", "1c", 0, 0.5, 0], ["V", "2i", 0.1121, 0.7693, 0.4232], ["O", "2i", 0.0596, 0.2655, 0.064], ["O", "2i", 0.209, 0.3083, 0.6811], ["O", "2i", 0.2096, 0.7888, 0.6603], ["O", "2i", 0.2393, 0.995, 0.3686], ["O", "2i", 0.2507, 0.6246, 0.3514], ["O", "2i", 0.3271, 0.0689, 0.0224], ["O", "2i", 0.3376, 0.5968, 0.017]], "relaxed_in": "r²SCAN+U (U = 3 eV on Cu and 1 eV on V)", "starting_structure": "a calculated one from the Alexandria database"}, "ground_state": {"method": "r²SCAN+U", "program": "dft", "energy_above_hull_meV_per_atom": 73}, "notes_on_the_results": {"notes": ["No lower state came from starting with parallel or opposed spins.", "Spin–orbit coupling takes the ground state's density of states at the Fermi level from 0.00 to 0.08 per eV per atom."]}}